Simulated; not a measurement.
{"property": "binding of a point defect to a dislocation", "host": "SiC", "host_structure": "4H", "dislocation": "basal 90° Shockley partial", "burgers_vector": "1/3⟨1-100⟩, 1.78 Å long", "line": "⟨11-20⟩", "glide_plane": "(0001)", "core": "Si core", "form": "glide set, with the double-period reconstruction", "defect": "Ta in place of Si", "series": ["Substitutes for Si, and its vacancy, at the basal 90° Shockley partial (Si core; double period) in 4H-SiC, by defect", "Ta in place of Si at the dislocations of 4H-SiC, by dislocation"], "definition": "The defect's energy in the perfect crystal less that at its best place found at the core, each over the same cell without it, so that a positive value means attraction. The defect is defined by the atoms added and removed, and may take any shape. The main value has the Fermi level at the middle of each method's own gap, and on each side the charge that HSE06 makes stable there, among those found. The cores' own bands keep their filling.", "cell": "A periodic cell of 896 atoms, 12.3 Å long along the line, has two straight dislocations of opposite sign, joined by a ribbon of single Shockley stacking fault. Each lies 19 Å from the nearest other, and the cell was strained to cancel its mean stress, except along the line. The two cores are chemically unlike. One dislocation takes the defect.", "method": "Plane-wave PAW DFT in our DFT code, at 0 K, with no vibrations or spin–orbit coupling. Every run has a cutoff of 330 eV (the middle of its fade, and below the program's default for many elements) and Gaussian smearing of 0.01 eV. r²SCAN relaxed the structures, at its own lattice. The values in HSE06 and a dielectric-dependent r²SCAN hybrid (15.1% exact exchange, which is 1/ε∞ in r²SCAN) are single points on those. Each supercell's energy follows our DFT code's search for lower electronic states, magnetic ones included. The reference is a perfect supercell of 896 atoms with the same length along the line. Forces are under 0.02 eV/Å, at the k-point (¼, ¼, ¼). Charged cells have Kumagai and Oba's correction, with r²SCAN's static permittivity (a mean of 10.0), and the two cells are aligned by the potential at the atoms farthest from the cores. A charge counts only where our own test finds its carriers bound to the defect, and not spread through the cell or along a core. A carrier that only a hybrid's own relaxation would trap is missed.", "search": "At the core the learned potential PET-MAD made 64 relaxations, from unlike sites and from random leaps. At each charge of the main search another learned potential relaxed 44 starts. DFT relaxed 13 structures: the lowest of those and some sites picked for their strain or bonding, and at other charges its own lowest. The perfect crystal was searched likewise, with 6 in DFT.", "known_errors": "This kind of calculation missed its small check against measurements. In Si, r²SCAN binds neutral O 44% and neutral B 90% more strongly than measured, and neutral Au 53% more weakly, though measurements average over sites. A weaker check of sites, mostly against images of nitride alloys, passed with 9 of 10: in eight cases in GaN, AlN and diamond (four from one experiment) r²SCAN puts the solute on the observed side of the core, as its size alone would, and in GaN it picks the dislocation that gathers more Al, but not the one that gathers more Mg. Binding energies in other hosts, and the charge levels, are unchecked. In 15 repeats, a cell with 1.8 times the atoms changed r²SCAN's binding by 0.025 eV (3%) on average, and by up to 0.08 eV (20%) for a charged dopant in GaAs. In 5, a longer line changed it by 0.016 eV (1%) on average. In 29 random cases, two searches from different seeds, one twice as wide and neither with exchanges of atoms, gave main values within 0.05 eV in 25. For a vacancy and an interstitial in SiC they differed by 0.6 and 0.7 eV (19 and 66%). In 6 cases the energy at some charge differed by over 0.1 eV, so the other charges and the levels are less sure. On 67 bindings in 14 semiconductors, r²SCAN in VASP differed by 0.024 eV (2%) on average, and at most by 0.18 eV (43%), for Cu in InP. That leaves out five in which VASP ended in another spin state, and those in which it gave no value. In 58 tests of r²SCAN, PBEsol and RPBE on small cells, these settings gave forces within 0.5% of those at 600 eV with the default cores.", "charge": {"at_the_core": 1, "in_the_perfect_crystal": 1}, "binding_energy_eV": {"r²SCAN": 0.98, "HSE06": 0.95, "dielectric-dependent r²SCAN hybrid": 0.99}, "by_charge": {"+2": {"r²SCAN at the core": "4 C at 2.05–2.08 Å, 1.0 μB, but not stable while the clean core is neutral, so the core itself may hold these carriers", "r²SCAN in the perfect crystal": "not calculated"}, "+1": {"r²SCAN at the core": "4 C at 2.04–2.08 Å, 0.0 μB", "r²SCAN in the perfect crystal": "4 C at 2.02–2.03 Å, 0.0 μB", "binding_eV": {"r²SCAN": 0.98, "HSE06": 0.95}}, "0": {"r²SCAN at the core": "4 C at 2.08–2.13 Å, 1.0 μB", "r²SCAN in the perfect crystal": "4 C at 2.03–2.11 Å, 1.0 μB", "binding_eV": {"r²SCAN": 1.55, "HSE06": 1.51}}, "−1": {"r²SCAN at the core": "4 C at 2.09–2.16 Å, 0.0 μB, but not stable while the clean core is neutral, so the core itself may hold these carriers", "r²SCAN in the perfect crystal": "4 C at 2.07–2.19 Å, 2.0 μB, and metastable, as freeing carriers to a band gains 0.10 eV"}}, "charge_levels": {"about": "Transitions between the charges that count, in eV above the perfect crystal's valence edge, so with no shallow, hydrogen-like ones. HSE06 has only the charges that r²SCAN makes stable in or near its gap, at the core or in the crystal. The core's are given only within the window in which the clean core stays neutral, as judged by the clean array's bands and by opening a bond to trap two carriers.", "r²SCAN": {"crystal's_gap": 2.61, "in_the_perfect_crystal": {"+1/0": 2.18}, "window": [0.48, 2.4], "at_the_core": {"+1/0": 1.61}, "binding_eV_with_the_Fermi_level_at_the_window's_ends": [0.98, 1.55]}, "HSE06": {"crystal's_gap": 3.14, "in_the_perfect_crystal": {"+1/0": 2.51, "0/−1": 3.13}, "window": [0.6, 2.91], "at_the_core": {"+1/0": 1.95}, "binding_eV_with_the_Fermi_level_at_the_window's_ends": [0.95, 1.51]}}, "structures_in_r²SCAN": {"about": "Of the main states. Atoms are given in Å from the guest, with z along the line, and at the core y normal to (0001). The crystal's nearest neighbours are 1.89 Å apart. A Löwdin charge depends on its basis, and suits only a comparison of the two places.", "clean_core": {"period_ang": 6.16, "in_6.16_ang_of_line": {"rings_of_3_4_5_or_7_atoms": {"5": 4, "7": 8}, "atoms_without_their_four_usual_neighbours": {"Si bonded to 3 C and 1 Si": 4}}, "shortest_and_longest_bonds_ang": {"Si–C": [1.83, 2.04], "Si–Si": [2.33, 2.33]}, "least_and_greatest_bond_angle_deg": [94, 134]}, "at_the_core": {"ang_from_the_core's_middle": 2.0, "side": "away from the extra half-plane (stretched)", "clean_site's_Voronoi_volume_percent_over_the_crystal's": 8.1, "clean_site's_neighbours": {"C": 4}, "electron's_potential_energy_at_the_clean_site_over_the_far_atoms'_eV": -0.38, "nearest_atoms": "4 C at 2.04–2.08 Å", "ang_off_its_site": 0.04, "host_atoms_that_moved_over_0.3_bonds": 0, "Lowdin_charge_e": 1.28, "moment_added_to_the_cell_muB": 0.0, "charge_correction_eV": 0.08, "atoms": ["Ta 0.00 0.00 0.00", "C 0.57 1.95 0.14", "C 1.95 -0.65 -0.07", "C -1.17 -0.59 1.58", "C -1.19 -0.59 -1.61", "Si -0.48 2.67 -1.25", "C -0.10 -3.09 -0.05", "Si 1.77 -2.54 -0.07", "Si -1.06 -2.52 1.51", "Si -0.28 0.08 3.11", "Si -0.28 0.07 -3.12", "Si -1.06 -2.51 -1.60", "Si 2.82 0.03 1.49", "Si 2.78 0.04 -1.65", "Si 0.24 2.72 1.88", "Si -3.04 0.01 1.47"]}, "in_the_perfect_crystal": {"nearest_atoms": "4 C at 2.02–2.03 Å", "ang_off_its_site": 0.06, "host_atoms_that_moved_over_0.3_bonds": 0, "Lowdin_charge_e": 1.27, "moment_added_to_the_cell_muB": 0.0, "charge_correction_eV": 0.08, "atoms": ["Ta 0.00 0.00 0.00", "C 0.97 -0.61 1.66", "C 0.97 -0.61 -1.66", "C -1.92 -0.61 0.00", "C 0.00 2.03 0.00", "C 0.00 -3.05 0.00", "Si 0.91 -2.50 1.57", "Si 0.91 -2.50 -1.57", "Si -1.82 -2.50 0.00", "Si 0.00 0.07 3.13", "Si 0.00 0.07 -3.13", "Si -2.71 0.07 1.57", "Si -2.71 0.07 -1.57", "Si 2.72 0.07 -1.56", "Si 2.72 0.07 1.56", "Si -0.90 2.60 1.56", "Si -0.90 2.60 -1.56", "Si 1.81 2.60 0.00"]}}, "run_times": ["r²SCAN relaxation of the host alone in the dipole's cell, with a search for lower electronic states, in our DFT code (896 atoms): 516 s on 32 vCPUs (AMD EPYC).", "a search of a defect's sites and shapes, with the learned potential PET-MAD, 2 runs (896 atoms): 181 to 259 s each on 16 vCPUs (AMD EPYC, Intel Xeon).", "r²SCAN relaxation of the defect in the dipole's cell, with a search for lower electronic states, in our DFT code, 13 runs (896 atoms): 41 to 283 s each on one H100.", "relaxations with a learned potential, and not DFT, 7 runs (896 atoms): 7 to 13 s each on one shared H100.", "HSE06 single point of the defect in the dipole's cell, with a search for lower electronic states, in our DFT code, 4 runs (896 atoms): 68 to 339 s each on one H100.", "HSE06 single point of the host alone in the dipole's cell, with a search for lower electronic states, in our DFT code (896 atoms): 58 s on one H200.", "r²SCAN relaxation of carriers that the clean core traps, in the dipole's cell, with a search for lower electronic states, in our DFT code, 2 runs (896 atoms): 600 to 648 s each on 32 vCPUs (AMD EPYC).", "HSE06 single point of carriers that the clean core traps, in the dipole's cell, with a search for lower electronic states, in our DFT code (896 atoms): 62 s on one H200.", "dielectric-dependent r²SCAN hybrid single point of the defect in the dipole's cell, with a search for lower electronic states, in our DFT code (896 atoms): 91 s on one H100.", "dielectric-dependent r²SCAN hybrid single point of the host alone in the dipole's cell, with a search for lower electronic states, in our DFT code (896 atoms): 86 s on one H100.", "r²SCAN relaxation of the host alone in the perfect supercell, with a search for lower electronic states, in our DFT code (896 atoms): 455 s on 32 vCPUs (AMD EPYC).", "r²SCAN relaxation of the defect in the perfect supercell, with a search for lower electronic states, in our DFT code, 6 runs (896 atoms): 40 to 279 s each on one H100.", "HSE06 single point of the defect in the perfect supercell, with a search for lower electronic states, in our DFT code, 3 runs (896 atoms): 68 to 144 s each on one H100.", "HSE06 single point of the host alone in the perfect supercell, with a search for lower electronic states, in our DFT code (896 atoms): 61 s on one H200.", "dielectric-dependent r²SCAN hybrid single point of the defect in the perfect supercell, with a search for lower electronic states, in our DFT code (896 atoms): 91 s on one H100.", "dielectric-dependent r²SCAN hybrid single point of the host alone in the perfect supercell, with a search for lower electronic states, in our DFT code (896 atoms): 88 s on one H100."]}